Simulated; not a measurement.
{"formula": "Si2O3Cl2", "space_group": "R-3", "property": "orbital make-up of the electronic states", "method": {"name": "r²SCAN+rVV10, with Löwdin's projections of the states", "program": "our DFT code", "known_error": "In our tests on 61 crystals, our DFT code and VASP agreed within 0.05 eV on a centre and 1 point on a share nine times in ten, but another choice of orbitals often changes a share by 10 to 60% of itself, and typically moves a centre by 0.1 eV, or by 0.3 for an early metal's d and 0.7 for a metal's p."}, "notes": ["Our DFT code projects the states on free atoms' orbitals, made orthogonal by Löwdin's method, and our own script averages over energy, so counts and shares are approximate.", "A shell's centre is the mean energy of the middle 80% of its filled states, over all its element's atoms, and its marks are the means around their 10% and 90% points. Its count includes its share of the bonds, so a formally empty shell has one too.", "What a shell has below the lowest energy that is counted, as in the 2s bands of N, O and F, is left out, so its count can be short.", "Energies are from the valence-band top, and states are counted down to −12 eV. A shell may have gaps between its marks, so its centre is a mean and needn't be a level. Weight in a distant band can pull a mark far out, and the centre too.", "The shares of the highest filled and the lowest empty state are means over any states that are degenerate with them. Those within 0.3 eV can differ, since a flatter band nearby can outweigh that state.", "The remaining notes are on the crystal's structure and ground state.", "In a crystal of molecules, the gap in r²SCAN+rVV10 was typically 35 to 45% narrower than by G₀W₀ in our tests."], "caution": "Some of these results are doubtful; see the notes after them.", "structure": {"cell": {"a": 12.051, "c": 12.856}, "sites": [["Si", "6c", 0, 0, 0.2093], ["Si", "18f", 0.0077, 0.2135, 0.0694], ["O", "18f", 0.0049, 0.1287, 0.1674], ["O", "18f", 0.0807, 0.5458, 0.6646], ["Cl", "6c", 0, 0, 0.3653], ["Cl", "18f", 0.0256, 0.3164, 0.4533]], "relaxed_in": "r²SCAN+rVV10", "starting_structure": "a measured one from the Crystallography Open Database"}, "values": {"filled_shells": {"Si 3p": {"electrons_per_atom": 1.0, "centre_eV": -4.38, "lower_mark_eV": -6.9, "upper_mark_eV": -1.5}, "O 2p": {"electrons_per_atom": 5.2, "centre_eV": -3.12, "lower_mark_eV": -7.2, "upper_mark_eV": -0.7}, "Cl 3p": {"electrons_per_atom": 5.3, "centre_eV": -1.24, "lower_mark_eV": -3.5, "upper_mark_eV": -0.2}}, "shares_within_0.3_eV_of_the_valence_band_top_percent": {"Cl 3p": 55, "O 2p": 44, "the rest": 1}, "shares_within_0.3_eV_of_the_conduction_band_bottom_percent": {"Si 3p": 8, "O 2p": 8, "Cl 3p": 4, "the rest": 79}, "shares_of_the_highest_filled_state_percent": {"Cl 3p": 66, "O 2p": 33, "the rest": 1}, "shares_of_the_lowest_empty_state_percent": {"O 2p": 6, "Cl 3p": 5, "Si 3p": 3, "the rest": 86}}, "ground_state": {"method": "r²SCAN+rVV10", "program": "our DFT code", "energy_above_hull_meV_per_atom": 34, "magnetic_order": "none"}, "notes_on_the_results": {"notes": ["The rest of the states lies in shells that aren't named, such as most elements' outer s, or in no orbital, as between the atoms. At the conduction-band bottom it is so large that the named shells are a poor description.", "The remaining notes are on the crystal's structure and ground state.", "Its volume ends 5% smaller than in the measured structure from which it began. The calculation leaves out thermal and zero-point expansion."]}, "run_times": {"this_property": ["Our DFT code, r²SCAN+rVV10 single point with density of states (28 atoms, 3×3×3 k-mesh, 7×7×7 k-mesh for the density of states): 32 s on 16 vCPUs (AMD EPYC)."]}}